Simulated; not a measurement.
{"formula": "C13H8ClNO4", "space_group": "Cc", "property": "relaxed structure and formation energy", "method": {"name": "r²SCAN+rVV10", "program": "dft", "known_error": "On molecular and organic crystals with hydrogen in our tests, none with a Hubbard U, it put 14 formation energies 0.1 eV per atom below their measured enthalpies, and made volumes 5% too small, on average. Its competing phases and elements may have used any of our builds. Put on one zero, their energies agreed within 0.13 meV per atom in nine of ten, but about one magnetic run in fifty ended in another state."}, "notes": ["The hull is built from a list of measured and predicted phases of these elements, in the same method. Most of those were relaxed by a learned potential and then loosely by DFT, which in a few left the potential's cell as it was.", "The formation energy leaves out zero-point energy, which matters with so much hydrogen.", "The cohesive energy is relative to free atoms, and not to free molecules.", "An organic compound can lie far above the hull and still keep, since its bonds change only over high barriers.", "The groups are judged by their atoms' distances, and leave out bonds to metals.", "A label such as C1 counts that element's sites, in the structure's order.", "The formation energy is relative to graphite, H₂ molecules, O₂ molecules, N₂ molecules and Cl₂ molecules.", "Our list of phases has no other structure of this formula, so none was compared.", "In a crystal of molecules, the gap in r²SCAN+rVV10 was typically 35 to 45% narrower than by G₀W₀ in our tests."], "structure": {"cell": {"a": 8.295, "b": 11.116, "c": 13.498, "beta": 109.01}, "sites": [["C", "4a", 0, 0.0562, 0], ["C", "4a", 0.0025, 0.1095, 0.8267], ["C", "4a", 0.1596, 0.1076, 0.0412], ["C", "4a", 0.1623, 0.1613, 0.8706], ["C", "4a", 0.1782, 0.2423, 0.5119], ["C", "4a", 0.222, 0.1822, 0.4347], ["C", "4a", 0.2431, 0.1621, 0.9784], ["C", "4a", 0.2843, 0.2457, 0.6151], ["C", "4a", 0.378, 0.1228, 0.4618], ["C", "4a", 0.4027, 0.2327, 0.0221], ["C", "4a", 0.4235, 0.4426, 0.3922], ["C", "4a", 0.4383, 0.184, 0.6416], ["C", "4a", 0.4855, 0.1228, 0.5653], ["H", "4a", 0.1061, 0.4246, 0.0866], ["H", "4a", 0.1355, 0.1805, 0.3549], ["H", "4a", 0.2243, 0.2027, 0.8201], ["H", "4a", 0.2463, 0.2961, 0.6726], ["H", "4a", 0.4134, 0.0758, 0.4016], ["H", "4a", 0.4416, 0.4877, 0.5509], ["H", "4a", 0.4421, 0.3903, 0.2425], ["H", "4a", 0.5219, 0.1834, 0.7222], ["O", "4a", 0.0229, 0.3052, 0.4817], ["O", "4a", 0.1576, 0.0687, 0.2085], ["O", "4a", 0.4, 0.1088, 0.1876], ["O", "4a", 0.4179, 0.3177, 0.0798], ["N", "4a", 0.245, 0.095, 0.1539], ["Cl", "4a", 0.2268, 0.489, 0.8384]], "relaxed_in": "r²SCAN+rVV10", "before_relaxation": {"source": "a measured one from the Crystallography Open Database", "space_group": "Cc", "cell": {"a": 8.211, "b": 11.857, "c": 13.609, "beta": 107.48}, "sites": [["C", "4a", 0, 0.0544, 0], ["C", "4a", 0.0023, 0.1138, 0.8324], ["C", "4a", 0.1533, 0.108, 0.0413], ["C", "4a", 0.1558, 0.1674, 0.876], ["C", "4a", 0.1735, 0.2388, 0.519], ["C", "4a", 0.2176, 0.1821, 0.4433], ["C", "4a", 0.2359, 0.1663, 0.9812], ["C", "4a", 0.2761, 0.2407, 0.6184], ["C", "4a", 0.3703, 0.1245, 0.4689], ["C", "4a", 0.3923, 0.2361, 0.0246], ["C", "4a", 0.4263, 0.4418, 0.3952], ["C", "4a", 0.4278, 0.1813, 0.6429], ["C", "4a", 0.4743, 0.1236, 0.5681], ["H", "4a", 0.0767, 0.4161, 0.0851], ["H", "4a", 0.1459, 0.1825, 0.3759], ["H", "4a", 0.2073, 0.2055, 0.8334], ["H", "4a", 0.2448, 0.281, 0.6685], ["H", "4a", 0.4026, 0.086, 0.4182], ["H", "4a", 0.4472, 0.4836, 0.5419], ["H", "4a", 0.451, 0.3846, 0.2614], ["H", "4a", 0.4988, 0.1805, 0.7105], ["O", "4a", 0.0187, 0.3006, 0.4891], ["O", "4a", 0.1464, 0.0698, 0.2054], ["O", "4a", 0.3886, 0.1144, 0.1863], ["O", "4a", 0.3997, 0.3173, 0.0778], ["N", "4a", 0.2366, 0.0973, 0.1529], ["Cl", "4a", 0.2325, 0.4891, 0.8408]]}}, "values": {"formation_energy_eV_per_atom": -0.148, "energy_above_hull_meV_per_atom": 400, "cohesive_energy_eV_per_atom": 5.2, "band_gap_eV": 2.47, "gap_is_direct": true, "least_direct_gap_eV": 2.47, "density_g_per_cm3": 1.57, "volume_Å3_per_atom": 10.9, "magnetic_order": "none", "covalent_groups_of_non_metals_per_formula_unit": {"C13H8ClNO4": 1}, "dimensions_of_bonding": 0, "is_polar": true, "nearest_neighbours_Å": {"C–H": 1.08, "C–O": 1.21, "O–N": 1.22, "C–C": 1.38, "C–Cl": 1.73}, "neighbours": {"C1, C2, C4, C6, C8, C9, C12 and C13": "1 H at 1.08 Å and 2 C at 1.38 to 1.39 Å (C–C–C 118 to 121°)", "C3": "2 C at 1.38 and 1.39 Å and 1 N at 1.46 Å", "C5": "2 C at 1.38 and 1.39 Å and 1 O at 1.40 Å", "C7": "3 C (2 at 1.39 and 1 at 1.49 Å)", "C10": "2 O at 1.21 and 1.35 Å (125° apart) and 1 C at 1.49 Å", "C11": "2 C at 1.39 Å (122° apart) and 1 Cl at 1.73 Å", "H1, H2, H3, H4, H5, H6, H7 and H8": "1 C at 1.08 Å", "O1": "2 C at 1.35 and 1.40 Å (117° apart)", "O2 and O3": "1 N at 1.22 to 1.23 Å", "O4": "1 C at 1.21 Å", "N": "2 O at 1.22 and 1.23 Å (124° apart) and 1 C at 1.46 Å", "Cl": "1 C at 1.73 Å"}, "lowest_mixture_of_other_formulas": [{"formula": "C", "share_of_atoms": 0.444}, {"formula": "H2O", "space_group": "R-3", "share_of_atoms": 0.222, "formation_energy_eV_per_atom": -1.067, "structure_is_from": "the Materials Project"}, {"formula": "NH4Cl", "space_group": "P-43m", "share_of_atoms": 0.222, "formation_energy_eV_per_atom": -0.706, "structure_is_from": "the Materials Project"}, {"formula": "CO2", "space_group": "Pa-3", "share_of_atoms": 0.111, "formation_energy_eV_per_atom": -1.384, "structure_is_from": "the Materials Project"}], "energy_above_that_mixture_meV_per_atom": 400}, "measured": ["Measured at an unlisted temperature: a = 8.211 Å, b = 11.857 Å, c = 13.609 Å and β = 107.48° (Journal of Organic Chemistry, 2008; COD 4023816). The relaxed volume is 6.9% smaller. In the measured cell, the relaxed fractional coordinates put every atom but H within 0.11 Å of its measured place, and every H within 0.25 Å. A measured place of H is often rough, above all where it was found with X-rays, which hardly see H and put it too near the atom that it is bonded to."], "notes_on_the_results": {"notes": ["DFT reaches this structure both by itself and after a learned potential has taken the relaxation's first steps. No distortion of lower symmetry was looked for, except any that an order of spins or orbitals brings, so the crystal may be unstable against one.", "Its volume ends 7% smaller and its cell's b ends 6% shorter than in the measured structure from which it began. The calculation leaves out thermal and zero-point expansion.", "The strongest bonds, judged by their lengths, form separate C₁₃H₈O₄NCl groups, and the shortest contact between those is H–O at 2.22 Å. Between atoms other than H it is O–Cl at 3.01 Å.", "No moments survive from a start with parallel spins.", "The band gap is direct, at Γ."]}, "run_times": {"relaxation_and_ground_state": ["The learned potential PET-MAD, first guess at the structure, which DFT may not use (54 atoms): 24 s on 4 vCPUs (Intel Xeon).", "r²SCAN+rVV10 single point, 2 runs (54 atoms, 18 k-points, spin-polarised): 11 s each on 16 vCPUs (AMD EPYC).", "r²SCAN+rVV10 relaxation, 5 runs (54 atoms): from 11 s (18 k-points, 2 steps) to 45 s (18 k-points, 14 steps) on 16 vCPUs (AMD EPYC), summing to 2.2 min.", "r²SCAN+rVV10 single point with band energies, 2 runs (54 atoms, 18 k-points): 14 s (bands at 5 k-points) and 31 s (bands at 55 k-points) on 16 vCPUs (AMD EPYC).", "Together these used 55 vCPU-minutes."]}}